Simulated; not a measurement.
{"formula": "Pd2Pt2Zn", "space_group": "Immm", "property": "plasma frequency and Fermi velocity", "method": {"name": "r²SCAN", "program": "The DFT code and BoltzTraP2 26.3.1", "known_error": "In our tests on 28 metals, its plasma frequencies missed the measured ones by 13% in the median and were mostly too high, most of all in the magnets Fe and FeSn, at 1.7 and 2.6 times the measured."}, "notes": ["BoltzTraP2 interpolated the bands from 3591 irreducible k-points. The sums over the Fermi surface are at 300 K, without spin–orbit coupling. The plasma frequency is Drude's, unscreened. All electrons are taken to have one mean free path λ, which isn't calculated. Correlations that make electrons heavier are left out."], "values": {"plasma_frequency_eV": 4.75, "rms_fermi_velocity_1e5_m_per_s": 3.51, "resistivity_times_mean_free_path_1e-16_ohm_m2": 9.9, "lowest_plasma_frequency_eV": 2.83, "highest_plasma_frequency_eV": 6.38, "resistivity_times_mean_free_path_along_best_axis_1e-16_ohm_m2": 5.55, "resistivity_times_mean_free_path_along_worst_axis_1e-16_ohm_m2": 25.4}, "structure": {"cell": {"a": 2.774, "b": 3.86, "c": 13.78}, "sites": [["Pd", "4i", 0, 0, 0.2], ["Pt", "4i", 0, 0, 0.4034], ["Zn", "2a", 0, 0, 0]], "relaxed_in": "r²SCAN", "starting_structure": "a calculated one from the Alexandria database"}, "ground_state": {"method": "r²SCAN", "program": "dft", "energy_above_hull_meV_per_atom": 43, "magnetic_order": "none"}, "notes_on_the_results": {"notes": ["The plasma frequency is 6.38 eV along a, 4.35 along b and 2.83 along c, with a root mean square of 4.75. On their own k-mesh, these sums have 1.03 states per eV and atom at the Fermi level.", "The resistivity times λ is 5.55 × 10⁻¹⁶ Ω m² along a, 12.0 along b and 25.4 along c, with a harmonic mean of 9.90."]}, "run_times": {"this_property": ["r²SCAN single point with band energies, 5 runs (5 atoms, 560 k-points): from 12 s (bands at 176 k-points) to 24 s (bands at 507 k-points) on 4 vCPUs (AMD EPYC), summing to 99 s.", "r²SCAN single point with band energies, 4 runs (5 atoms, 560 k-points): from 11 s to 12 s (both of those: bands at 1,197 k-points) on 16 vCPUs (AMD EPYC), summing to 47 s.", "BoltzTraP2, band interpolation and Boltzmann transport, 3 runs (5 atoms, 9 bands): from 11 s (176 irreducible k-points) to 21 s (1,163 irreducible k-points) on 4 vCPUs (AMD EPYC), summing to 48 s.", "BoltzTraP2, band interpolation and Boltzmann transport (5 atoms, 9 bands, 3,591 irreducible k-points): 44 s on 32 vCPUs (AMD EPYC).", "Together these used 46 vCPU-minutes."]}}